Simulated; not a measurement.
{"title": "Further dissociation, on bare Ru(0001): first W(CO)₆ dissociates at its bond to CO; and in this step the fragment gives CO to the face", "sort": "further dissociation", "process": "Steps of this sort occur in chemical vapour and atomic layer deposition. These molecules and this surface are one of many combinations that were calculated for comparison, and need not be a working process.", "equation": "W(CO)₅* → W(CO)₄* + CO*", "notation": "A star marks what is bound to the surface. CO is carbonyl.", "surface": "bare Ru(0001), carrying the product of W(CO)₆ → W(CO)₅* + CO*. Its W atom is bonded to four Ru of the face's own", "molecules": ["W(CO)₆, hexacarbonyltungsten"], "series": [{"series": "on several surfaces: first W(CO)₆ dissociates at its bond to CO; and in this step the fragment gives CO to the face", "what_changes": "the surface", "here": "bare Ru(0001)"}, {"series": "on bare Ru(0001): first WL₆ dissociates at its bond to L; and in this step the fragment gives L to the face", "what_changes": "the ligand L", "here": "CO"}, {"series": "on bare Ru(0001): W(CO)₆ loses one CO after another, the first as it arrives from the gas", "what_changes": "the number of ligands already lost", "here": 1}], "method": {"slab": "The slab was cut from the bulk crystal, with 4 atomic layers. The lowest 2 are held at the bulk's places. The cell has r²SCAN+rVV10's own lattice constants. For this record DFT relaxed all but the 32 held atoms of the slab's 77 (Ru₆₄WC₆O₆), in a periodic cell of 10.79 by 10.79 Å at 120° (1.01 nm²) that is 25 Å high.", "dft": "Plane-wave PAW DFT in our DFT code, with a cutoff of 540 eV (around which the plane waves fade out), a 3×3 mesh of k-points shifted from Γ by 0.5 and 0.5 of a step, Gaussian smearing of 0.2 eV and a dipole correction. Structures were converged on r²SCAN+rVV10's own forces, to 0.03 eV/Å unless a doubt says otherwise, by our optimiser, in which a learned potential only chooses the next point. Each energy is then a single point with a search for lower electronic states, magnetic ones included. The values in rev-vdW-DF2 and RPBE are such single points on r²SCAN+rVV10's structures, and not those methods' own minima or saddles. RPBE has no dispersion term, so can put a state that dispersion binds, as it does a large adsorbed molecule, far too high.", "search": "Paths were searched with the potential PET-MAD (PET-MAD-S 1.6, learned from r²SCAN without spin), with D3(BJ) added. From 12 choices of reacting atoms it relaxed 201 poses with the bonds half made, tried to climb from 20 of them to saddles, and drove the bonds from 20 other starts, and found 22 paths, repeats included. The choices were of these sorts: towards a Ru atom bonded to nine Ru and one W; towards a Ru atom bonded to one C, nine Ru and one W; towards a Ru atom bonded to nine Ru; towards a Ru atom bonded to one C, one O and nine Ru. A second learned potential made 136 further searches for saddles. 9 of the lowest paths were then tried in DFT. The record gives one that runs downhill from the gas if there is one, and otherwise the lowest, preferring those without side reactions. Each saddle has a negative curvature in DFT, and was followed down on both sides. A lower path, or another reaction altogether, may exist.", "zero_point_terms": "They are harmonic, from the vibrations of 4 atoms at and around the reacting bonds, with all the others held. Each is for r²SCAN+rVV10's own states, and needn't suit a method whose value is between others.", "warnings": "The optimiser's points go through the program's interface for dynamics, which can warn of a trajectory's energy whenever the search jumps to an unrelated structure. A real change of electronic state at a given structure shows against its single point, and is then listed as a doubt."}, "known_errors": ["This sort of step hasn't been checked against measurements. Where 17 of our saddles' energies from the gas were set against experiments, mostly for small molecules on silicon and metals, r²SCAN+rVV10 was off by 0.38 eV on average (70% of their mean size), and too low in 16. On the same structures the error was 0.30 eV (55%) in rev-vdW-DF2, 0.28 eV (51%) in RPBE.", "In 97 random steps of this kind, searched with one potential, a second search with twice the tries found a path more than 0.1 eV lower, or one with no barrier, in 16, where barriers averaged 0.9 eV. Three slower ones hadn't ended, and neither search can find a mechanism that wasn't among its routes.", "On our structures, mostly of non-metals, VASP's single points repeated 133 of r²SCAN+rVV10's barriers to 0.008 eV on average (1% of their mean size), and 159 reaction energies to 0.012 eV (1%). A finer k-mesh moved such values by under 0.01 eV on average (under 1%), and by 0.17 eV at most.", "Energies are electronic ones, extrapolated to no smearing, with no zero-point, thermal or entropy terms and no spin–orbit coupling. They hold for this slab and coverage, and the slab's size wasn't varied for this case."], "doubts": ["Some of these results are doubtful; see the notes after them."], "reacting_bonds": {"site_and_mechanism": "towards a Ru atom bonded to one C, nine Ru and one W", "bonds_to_break": ["W65–C72"], "pairs_that_the_search_drew_together": ["C72–Ru51"]}, "outcome": "Two saddles were found on the path.", "values": [{"quantity": "barrier", "definition": "The energy of saddle 2 less that of intermediate 1. It's the path's largest rise from a minimum to a later saddle. In RPBE, another of the path's saddles or minima gives a larger value, which is the one given.", "eV": {"r²SCAN+rVV10": 0.33, "rev-vdW-DF2": 0.32, "RPBE": 0.16}, "agreement": "The slab's 2 methods with dispersion span 0.01 eV, or 3% of r²SCAN+rVV10's value.", "zero_point_term_to_add_eV": {"r²SCAN+rVV10": 0.01}}, {"quantity": "reverse barrier", "definition": "The energy of saddle 2 less that of the path's end. It's the largest such rise on the way back from the path's end. In RPBE, another of the path's saddles or minima gives a larger value, which is the one given.", "eV": {"r²SCAN+rVV10": 0.05, "rev-vdW-DF2": 0.07, "RPBE": 0.16}, "agreement": "The slab's 2 methods with dispersion span 0.02 eV.", "zero_point_term_to_add_eV": {"r²SCAN+rVV10": -0.01}}, {"quantity": "reaction energy"}], "rate_constants": {"about": "log₁₀ of rates in s⁻¹ over one saddle at one site, by harmonic transition-state theory. Each takes its method's energies, and r²SCAN+rVV10's quantum vibrations of the atoms that the zero-point terms cover, with those under 50 cm⁻¹ raised to that. The spread is that of the methods with dispersion. It isn't the whole error, since tunnelling, other paths, anharmonic motion and the other atoms' entropy are left out. None is given where a barrier is too low for the theory, or from a molecule that the method binds by under 3kT. They haven't been checked against measurements, and aren't rates of growth or etching.", "tables": [{"of": "From intermediate 1 over saddle 2. In RPBE another saddle or minimum gives a larger rise, so there the step is probably slower.", "rates": [{"celsius": 100, "log10_per_second": {"r²SCAN+rVV10": 8.3, "rev-vdW-DF2": 8.5, "RPBE": 11.4}, "spread_in_decades": 0.2}, {"celsius": 200, "log10_per_second": {"r²SCAN+rVV10": 9.3, "rev-vdW-DF2": 9.5, "RPBE": 11.7}, "spread_in_decades": 0.2}, {"celsius": 300, "log10_per_second": {"r²SCAN+rVV10": 10.0, "rev-vdW-DF2": 10.1, "RPBE": 12.0}, "spread_in_decades": 0.1}, {"celsius": 400, "log10_per_second": {"r²SCAN+rVV10": 10.4, "rev-vdW-DF2": 10.6, "RPBE": 12.1}, "spread_in_decades": 0.2}]}, {"of": "Backwards from the path's end over saddle 2. In RPBE another saddle or minimum gives a larger rise, so there the step is probably slower.", "rates": [{"celsius": 100, "log10_per_second": {"r²SCAN+rVV10": 11.6, "rev-vdW-DF2": 11.4, "RPBE": 10.8}, "spread_in_decades": 0.2}, {"celsius": 200, "log10_per_second": {"r²SCAN+rVV10": 11.7, "rev-vdW-DF2": 11.5, "RPBE": 11.1}, "spread_in_decades": 0.2}, {"celsius": 300, "log10_per_second": {"r²SCAN+rVV10": 11.8, "rev-vdW-DF2": 11.7, "RPBE": 11.3}, "spread_in_decades": 0.1}, {"celsius": 400, "log10_per_second": {"r²SCAN+rVV10": 11.9, "rev-vdW-DF2": 11.7, "RPBE": 11.4}, "spread_in_decades": 0.2}]}]}, "notes": ["Where two minima follow each other on the path, the saddle between them wasn't located. They can differ in conformation or in bonding.", "A separate search over sites and conformers found no product of this equation alone that lies more than 0.05 eV below this path's."], "states": {"about": "All of these are r²SCAN+rVV10's, unless a key names another method. An atom's number is its place in the cell, and a bonded neighbour is any atom within about 1.3 times the sum of the covalent radii, which at a saddle can be a mere contact. Energies count from the surface before the step, with any arriving gas far away. An imaginary wavenumber is from DFT's curvature along a direction that the optimiser's model gave, so its size is a lower limit. Stiff vibrations are the harmonic ones above 1300 cm⁻¹, of the atoms around the reacting bonds alone. A d band's centre is taken from 10 eV below the Fermi level to 5 eV above. The dipole is the whole cell's, and is positive where its positive end is on top.", "in_order": [{"state": "the surface before the step", "is": "a minimum", "energy_eV": 0.0, "lengths_Å": {"W65–C72": 2.06, "C72–Ru51": 3.03}, "stiff_vibrations_per_cm": [2038], "bonded_neighbours_Å": {"Ru51": "9 Ru at 2.54 to 2.82, W65 2.65", "W65": "C76 2.02, C68 2.04, C72 2.06, C70 2.09, C74 2.20, Ru50 2.64, Ru51 2.65, Ru62 2.98, Ru55 3.23", "C72": "O73 1.14, W65 2.06"}, "bader_charges_e": {"Ru51": -0.07, "W65": 1.49, "C72": 0.89}, "work_function_eV": 5.36, "d_band_centres_from_the_fermi_level_eV": {"Ru51": -1.8, "W65": -1.11}, "dipole_e_Å": -0.12}, {"state": "the path's start", "is": "a minimum", "energy_eV": -0.57, "lengths_Å": {"W65–C72": 2.43, "C72–Ru51": 2.1}, "other_bonds_since_the_reactants": "Ru55–C72, Ru56–C72 and W65–O73 formed"}, {"state": "intermediate 1", "is": "a minimum", "energy_eV": -0.61, "lengths_Å": {"W65–C72": 2.55, "C72–Ru51": 2.05}, "stiff_vibrations_per_cm": [1523], "bonded_neighbours_Å": {"Ru51": "C72 2.05, C74 2.47, 9 Ru at 2.57 to 2.80, W65 2.63", "W65": "C70 1.99, C76 2.03, C68 2.07, C74 2.14, C72 2.55, O73 2.28, Ru50 2.61, Ru51 2.63, Ru62 3.00, Ru55 3.22", "C72": "O73 1.23, Ru56 1.97, Ru51 2.05, W65 2.55"}, "bader_charges_e": {"Ru51": 0.05, "W65": 1.6, "C72": 0.51}, "work_function_eV": 5.39, "dipole_e_Å": -0.13, "other_bonds_since_the_reactants": "Ru56–C72 and W65–O73 formed"}, {"state": "saddle 1", "is": "a saddle", "energy_eV": -0.39, "lengths_Å": {"W65–C72": 2.8, "C72–Ru51": 2.76}, "imaginary_wavenumber_per_cm": 22, "stiff_vibrations_per_cm": [1707], "bonded_neighbours_Å": {"Ru51": "C74 2.14, 9 Ru at 2.60 to 2.74, W65 2.63", "W65": "C70 2.01, C76 2.03, C68 2.06, C74 2.11, O73 2.36, Ru50 2.61, Ru51 2.63, Ru55 3.02", "C72": "O73 1.20, Ru56 1.84"}, "bader_charges_e": {"Ru51": 0.0, "W65": 1.56, "C72": 0.75}, "work_function_eV": 5.3, "dipole_e_Å": -0.08, "other_bonds_since_the_reactants": "Ru51–C74, Ru56–C72 and W65–O73 formed, and Ru62–C74 parted"}, {"state": "intermediate 2", "is": "a minimum", "energy_eV": -0.4, "lengths_Å": {"W65–C72": 2.81, "C72–Ru51": 2.81}, "other_bonds_since_the_reactants": "Ru51–C74, Ru56–C72 and W65–O73 formed, and Ru62–C74 parted"}, {"state": "saddle 2", "is": "a saddle", "energy_eV": -0.28, "lengths_Å": {"W65–C72": 3.28, "C72–Ru51": 3.1}, "imaginary_wavenumber_per_cm": 67, "stiff_vibrations_per_cm": [1919], "bonded_neighbours_Å": {"Ru51": "C74 2.06, W65 2.61, 9 Ru at 2.64 to 2.73", "W65": "C70 2.00, C76 2.02, C68 2.05, C74 2.10, Ru50 2.57, Ru51 2.61, Ru55 3.00", "C72": "O73 1.16, Ru56 1.86"}, "bader_charges_e": {"Ru51": -0.01, "W65": 1.48, "C72": 0.9}, "work_function_eV": 5.44, "dipole_e_Å": -0.16, "other_bonds_since_the_reactants": "Ru51–C74 and Ru56–C72 formed, and Ru62–C74 parted"}, {"state": "the path's end", "is": "a minimum", "energy_eV": -0.33, "lengths_Å": {"W65–C72": 3.78, "C72–Ru51": 3.41}, "stiff_vibrations_per_cm": [1991], "bonded_neighbours_Å": {"Ru51": "C74 2.09, W65 2.59, 9 Ru at 2.63 to 2.75", "W65": "C70 2.01, C76 2.02, C68 2.04, C74 2.05, Ru50 2.57, Ru51 2.59, Ru55 3.06, Ru62 3.28", "C72": "O73 1.15, Ru56 1.88"}, "bader_charges_e": {"Ru51": -0.03, "W65": 1.46, "C72": 0.93}, "work_function_eV": 5.59, "dipole_e_Å": -0.24, "other_bonds_since_the_reactants": "Ru51–C74 and Ru56–C72 formed, and Ru62–C74 parted"}]}, "structures": {"about": "Positions in Å of the reacting groups and the atoms that hold them, with the vacuum along +z. The slab is periodic in its plane, so two bonded atoms may be printed a cell apart. The minima and saddles are r²SCAN+rVV10's.", "the path's start": "Ru51 -1.37 5.49 12.31; Ru55 1.32 5.40 12.44; Ru56 0.01 7.86 12.39; W65 -0.73 4.18 14.51; C72 -0.16 6.41 13.75; O73 -0.30 6.30 15.00", "saddle 1": "Ru51 -1.35 5.44 12.30; Ru55 1.31 5.38 12.35; Ru56 -0.01 7.81 12.46; W65 -0.50 4.38 14.55; C72 -0.23 7.15 14.16; O73 -0.35 6.63 15.24", "saddle 2": "Ru51 -1.35 5.46 12.35; Ru55 1.30 5.39 12.37; Ru56 -0.02 7.82 12.44; W65 -0.47 4.33 14.54; C72 -0.18 7.59 14.28; O73 -0.28 7.34 15.41", "the path's end": "Ru51 -1.35 5.48 12.35; Ru55 1.29 5.39 12.38; Ru56 -0.02 7.83 12.42; W65 -0.59 4.28 14.51; C72 -0.15 8.02 14.29; O73 -0.22 8.13 15.43"}, "notes_on_the_results": {"doubts": ["At saddle 2 none of the step's own bonds is clearly forming or breaking: each is either well beyond a bond's length or little changed by the unstable mode, in which O73 moves most. So it's either a very loose saddle or that of another motion on the way, such as a group's turning. Values that rest on it are this path's, and a better path may lie lower."]}, "run_times": ["search for the lowest product with the learned potential PET-MAD and D3(BJ), 2 runs (77 atoms): 342 to 384 s each on 16 vCPUs (AMD EPYC, Intel Xeon).", "first guesses at the step's saddles with the learned potential PET-MAD and D3(BJ), 2 runs (77 atoms): 386 to 453 s each on 16 vCPUs (AMD EPYC).", "relaxations with a learned potential, and not DFT, 2 runs (77 atoms): 21 to 31 s each on one shared H100.", "checks of the proposed structures with the learned potential PET-MAD and D3(BJ), 3 runs (77 atoms): 14 to 59 s each on 8 vCPUs (AMD EPYC).", "r²SCAN+rVV10 relaxation in our DFT code, with the learned potential PET-MAD choosing the steps, 10 runs (64 to 77 atoms): 85 to 1,299 s each on 16 vCPUs (AMD EPYC, Intel Xeon, Intel Xeon Platinum 8375C).", "r²SCAN+rVV10 single point in our DFT code, with a search for lower electronic states, 16 runs (64 to 77 atoms): 482 to 2,163 s each on 16 vCPUs (AMD EPYC, Intel Xeon, Intel Xeon 6975P-C).", "r²SCAN+rVV10 relaxation of a molecule in our DFT code, with the learned potential PET-MAD choosing the steps, 2 runs (13 atoms): 105 to 215 s each on 8 vCPUs (AMD EPYC).", "r²SCAN+rVV10 single point of a molecule in our DFT code, with a search for lower electronic states (13 atoms): 50 s on 8 vCPUs (AMD EPYC).", "search for the step's paths with the learned potential PET-MAD and D3(BJ) (77 atoms): 4,034 s on 16 vCPUs (AMD EPYC).", "searches for saddles and their ends with a learned potential, and not DFT, 3 runs (77 atoms): 11 to 353 s each on one shared H100.", "turning groups about their bonds, with no energies: 1 s on 4 vCPUs (AMD EPYC).", "r²SCAN+rVV10 search for saddles and their ends in our DFT code, with the learned potential PET-MAD choosing the steps (77 atoms): 9,751 s on 16 vCPUs (AMD EPYC).", "rev-vdW-DF2 single point in our DFT code, with a search for lower electronic states (77 atoms): 319 s on 16 vCPUs (AMD EPYC).", "RPBE single point in our DFT code, with a search for lower electronic states (77 atoms): 625 s on 16 vCPUs (Intel Xeon).", "rev-vdW-DF2 single points on 4 structures in our DFT code, with a search for lower electronic states (77 atoms): 2,944 s on 16 vCPUs (AMD EPYC 9755).", "RPBE single points on 4 structures in our DFT code, with a search for lower electronic states (77 atoms): 2,666 s on 16 vCPUs (Intel Xeon).", "r²SCAN+rVV10 force constants by finite differences in our DFT code, 5 runs (77 atoms): 1,090 to 1,666 s each on 16 vCPUs (AMD EPYC, Intel Xeon, Intel Xeon 6975P-C)."]}